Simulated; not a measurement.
{"formula": "GaBi", "space_group": "P4/nmm", "property": "relaxed structure and formation energy", "method": {"name": "r²SCAN+rVV10", "program": "dft", "known_error": "On layered crystals in our tests, it missed measured formation enthalpies by 0.08 eV per atom and volumes by 1.9% on average. Its competing phases and elements may have used any of our builds. Put on one zero, their energies agreed within 0.13 meV per atom in nine of ten, but about one magnetic run in fifty ended in another state."}, "notes": ["The values with spin–orbit coupling rest on a further run, with no atom moved. All the others leave it out.", "The hull is built from a list of measured and predicted phases of these elements, in the same method. Most of those were relaxed by a learned potential and then loosely by DFT, which in a few left the potential's cell as it was.", "Without spin–orbit coupling, which lowers free atoms of Tl, Pb, Bi and Po, the cohesive energy is too high.", "The states at the Fermi level are averaged over about 0.1 eV.", "The formation energy is relative to α-Ga and rhombohedral Bi."], "structure": {"origin_choice": 2, "cell": {"a": 3.911, "c": 6.815}, "sites": [["Ga", "2c", 0.25, 0.25, 0.1306], ["Bi", "2c", 0.25, 0.25, 0.7106]], "relaxed_in": "r²SCAN+rVV10", "before_relaxation": {"source": "a calculated one from the Alexandria database", "space_group": "Pmmn", "origin_choice": 2, "cell": {"a": 3.512, "b": 4.621, "c": 6.631}, "sites": [["Ga", "2a", 0.25, 0.25, 0.143], ["Bi", "2a", 0.25, 0.25, 0.6981]]}}, "values": {"formation_energy_eV_per_atom": 0.133, "energy_above_hull_meV_per_atom": 133, "cohesive_energy_eV_per_atom": 2.66, "band_gap_eV": 0.0, "states_at_fermi_level_per_eV_per_atom": 0.48, "unenhanced_sommerfeld_coefficient_mJ_per_K2_per_mol_of_atoms": 1.12, "density_g_per_cm3": 8.88, "volume_Å3_per_atom": 26.06, "magnetic_order": "none", "formation_energy_with_spin_orbit_eV_per_atom": 0.142, "band_gap_with_spin_orbit_eV": 0.0, "states_at_fermi_level_with_spin_orbit_per_eV_per_atom": 0.46, "dimensions_of_bonding": 2, "is_polar": false, "nearest_neighbours_Å": {"Ga–Bi": 2.86}, "neighbours": {"Ga": "5 Bi (1 at 2.86 and 4 at 2.97 Å) and 4 Ga at 3.29 Å", "Bi": "5 Ga (1 at 2.86 and 4 at 2.97 Å)"}, "shortest_distances_of_other_pairs_Å": {"Bi–Bi": 3.91}, "lowest_mixture_of_other_formulas": [{"formula": "Bi", "share_of_atoms": 0.5}, {"formula": "Ga", "share_of_atoms": 0.5}], "energy_above_that_mixture_meV_per_atom": 133}, "notes_on_the_results": {"notes": ["DFT reaches this structure both by itself and after a learned potential has taken the relaxation's first steps. No distortion of lower symmetry was looked for, except any that an order of spins or orbitals brings, so the crystal may be unstable against one.", "The crystal's relaxation began in space group Pmmn with 4 atoms in the primitive cell, and ended within 0.03 Å of the higher symmetry of space group P4/nmm.", "The strongest bonds, judged by their lengths, form layers, and the shortest contact between those is Ga–Bi at 3.95 Å.", "Another structure of this formula, one from the Materials Project in space group F-43m, lies 129 meV per atom below the crystal. That structure has a formation energy of 0.004 eV per atom and 31.5 Å³ per atom, and is listed with 2 atoms in its primitive cell. On its own mesh of k-points, that structure's gap is zero in r²SCAN+rVV10.", "No moments survive from a start with parallel spins."]}, "run_times": {"relaxation_and_ground_state": ["The learned potential PET-MAD, first guess at the structure, which DFT may not use (4 atoms): 11 s on 4 vCPUs (AMD EPYC).", "r²SCAN+rVV10 single point, 4 runs (4 atoms): from 7 s (294 k-points, light settings) to 13 s (72 k-points, spin-polarised) on 4 vCPUs (Intel Xeon), summing to 41 s.", "r²SCAN+rVV10 relaxation, 4 runs (4 atoms): from 13 s (120 k-points, 10 steps) to 32 s (392 k-points, 7 steps) on 4 vCPUs (Intel Xeon), summing to 93 s.", "r²SCAN+rVV10 relaxation (4 atoms, 2,016 k-points, 6 steps): 19 s on 16 vCPUs (Intel Xeon).", "r²SCAN+rVV10 single point with band energies (4 atoms, 392 k-points, bands at 205 k-points): 14 s on 4 vCPUs (Intel Xeon).", "r²SCAN+rVV10 single point with density of states (4 atoms, 2,025 k-points): 15 s on 16 vCPUs (Intel Xeon).", "r²SCAN+rVV10+SOC single point with density of states (4 atoms, 2,025 k-points): 22 s on 16 vCPUs (Intel Xeon).", "Together these used 26 vCPU-minutes."]}}